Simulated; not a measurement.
{"formula": "Ba2InSbO6", "space_group": "Fm-3m", "property": "electric field gradients and quadrupole couplings", "method": {"name": "r²SCAN", "program": "dft", "known_error": "In our tests on 74 crystals, 83 quadrupole couplings of various elements lay typically 10% from the measured ones, and within 25% four times in five, though small ones can be far off."}, "notes": ["The gradients are for atoms at rest. Vzz is the tensor's principal value of largest size. A coupling is the size of eQVzz/h, for the isotope's tabulated quadrupole moment Q (Stone, IAEA, INDC(NDS)-0833, 2021).", "Spin–orbit coupling is left out, which can move the gradients at and beside In and Sb. In our tests it moved some heavy elements' by next to nothing, and Bi's in Bi₂Se₃ by over half.", "The remaining notes are on the crystal's structure and ground state.", "The gap of an oxide of Zn, Cd, In or tetravalent Sn in r²SCAN is often half the real one."], "values": {"sites": {"Ba": {"Vzz_1e21_V_per_m2": 0.0}, "In": {"Vzz_1e21_V_per_m2": 0.0}, "Sb": {"Vzz_1e21_V_per_m2": 0.0}, "O": {"Vzz_1e21_V_per_m2": 10.9, "asymmetry": 0.0, "Vzz_axis": "along ⟨100⟩ (along its bonds to In and Sb)", "isotope": "17O", "quadrupole_coupling_size_MHz": 6.75, "highest_NQR_line_MHz": 2.03}}}, "structure": {"cell": {"a": 8.291}, "sites": [["Ba", "8c", 0.25, 0.25, 0.25], ["In", "4a", 0, 0, 0], ["Sb", "4b", 0.5, 0.5, 0.5], ["O", "24e", 0.26, 0, 0]], "relaxed_in": "r²SCAN", "starting_structure": "a calculated one from the Materials Cloud three-dimensional crystals database, as copied in the data set Massive Atomic Diversity"}, "ground_state": {"method": "r²SCAN", "program": "dft", "energy_above_hull_meV_per_atom": 0, "magnetic_order": "none"}, "notes_on_the_results": {"notes": ["By Löwdin's projections, O's p orbital along the axis of Vzz holds 1.51 electrons, and the two across it 1.78 each on average. These counts move charge from anions to cations, so they compare only between sites with like neighbours, and to about 0.03 electron. They can explain a change of tens of percent in a gradient, but no smaller one."]}, "run_times": {"this_property": ["r²SCAN single point with electric field gradients (10 atoms, 7×7×7 k-mesh): 4 s on 4 vCPUs (AMD EPYC).", "r²SCAN single point (10 atoms, 7×7×7 k-mesh): 6 s on 4 vCPUs (AMD EPYC).", "Together these used 40 vCPU-seconds."]}}